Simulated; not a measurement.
{"formula": "CuAsO4", "space_group": "I-4", "property": "band gap", "method": {"name": "HSE06, without phonons or spin–orbit coupling, but for the values that name the coupling", "program": "dft", "known_error": "In our one test on a compound with trivalent Cu, Ag or Au, the mixed-valent AgO, HSE06's gap was a few tenths of an eV narrower than the measured one, though it often overstates other metals' gaps between d levels."}, "notes": ["If this gap lies between the filled and the empty d levels of Cu, HSE06 may overstate it, since in pyrite it sets such levels over 1 eV farther apart than GW does (Zhang and Jiang, 2021, Front. Chem. 9, 747972).", "HSE06's band edges were sought on its k-mesh, at points where the ground state's bands lie at or near their edges, and where its own levels pointed to a narrower gap. So a place that symmetry doesn't fix is usually taken from those bands, and is only rough.", "Coordinates of k are in the reciprocal axes of the conventional cell."], "caution": "The crystal's structure or ground state is in some doubt; see the notes after the results.", "structure": {"cell": {"a": 5.628, "c": 4.828}, "sites": [["Cu", "2a", 0, 0, 0], ["As", "2c", 0, 0.5, 0.25], ["O", "8g", 0.132, 0.2944, 0.043]], "relaxed_in": "r²SCAN", "starting_structure": "a calculated one from the Alexandria database"}, "values": {"band_gap_eV": 2.38, "gap_type": "indirect", "valence_top_at": "zone-boundary point k = (1, 0, 0)", "conduction_bottom_at": "near k = (0.07, 0.44, 0)", "least_direct_gap_eV": 2.6, "least_direct_gap_at": "zone-boundary point k = (0.5, 0.5, 0)", "band_gap_with_spin_orbit_eV": 2.37}, "ground_state": {"method": "r²SCAN", "program": "dft", "energy_above_hull_meV_per_atom": 124, "band_gap_eV": 1.0, "magnetic_order": "none"}, "notes_on_the_results": {"notes": ["The gap with spin–orbit coupling is HSE06's, less the 0.01 eV that the coupling takes from the gap in r²SCAN on this structure.", "In hindsight, the test on AgO probably shows no error of HSE06's.", "The remaining notes are on the crystal's structure and ground state.", "Another structure of this formula, one built by analogy with a form of AuAsO₄, in space group C2/c, lies 66 meV per atom below the crystal."]}, "run_times": {"this_property": ["HSE06 single point with band energies (6 atoms, 192 k-points, bands at 7 k-points): 10 s on 16 vCPUs (AMD EPYC).", "r²SCAN+SOC single point with band energies (6 atoms, 108 k-points, with a search for the band edges over many further k-points): 10 s on 16 vCPUs (Intel Xeon).", "Together these used 5.3 vCPU-minutes.", "Of these, the runs added for a study of the band edges with spin–orbit coupling (methods run: r²SCAN+SOC) used 2.7 vCPU-minutes.", "A calculation may also rest on runs that weren't added for it."]}}